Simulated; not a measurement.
{"formula": "CoSnS", "space_group": "Pmn2_1", "property": "relaxed structure and formation energy", "method": {"name": "r²SCAN", "program": "dft", "known_error": "On compounds other than oxides and halides in our tests, it missed measured formation enthalpies by 0.06 eV per atom and volumes by 1.6% on average. Its competing phases and elements may have used one too. Put on one zero, their energies agreed within 0.13 meV per atom in nine of ten, but about one magnetic run in fifty ended in another state."}, "notes": ["A learned potential took the relaxation's first steps, and DFT finished it. No distortion of lower symmetry was looked for, except any that an order of spins or orbitals brings, so the crystal may be unstable against one.", "The values with spin–orbit coupling rest on a further run, with no atom moved. All the others leave it out.", "The hull is built from a list of measured and predicted phases of these elements, in the same method. Most of those were relaxed by a learned potential and then loosely by DFT, which in a few left the potential's cell as it was.", "In our tests the cohesive energies of 22 transition metals missed by 0.4 eV per atom on average, and a compound carries its elements' errors in proportion.", "The states at the Fermi level are averaged over about 0.1 eV.", "r²SCAN puts the magnetic metals Cr, Fe and Co too low in energy beside many of their compounds, so this crystal's energy above the hull may be too high."], "structure": {"cell": {"a": 3.263, "b": 5.163, "c": 5.931}, "sites": [["Co", "2a", 0, 0.1923, 0], ["Sn", "2a", 0, 0.4434, 0.365], ["S", "2a", 0, 0.0474, 0.6378]], "relaxed_in": "r²SCAN", "before_relaxation": {"source": "a calculated one from the Alexandria database", "space_group": "Pmn2_1", "cell": {"a": 3.345, "b": 5.116, "c": 5.957}, "sites": [["Co", "2a", 0, 0.1878, 0], ["Sn", "2a", 0, 0.4492, 0.3647], ["S", "2a", 0, 0.0455, 0.6427]]}}, "values": {"formation_energy_eV_per_atom": -0.309, "energy_above_hull_meV_per_atom": 48, "cohesive_energy_eV_per_atom": 3.96, "band_gap_eV": 0.0, "states_at_fermi_level_per_eV_per_atom": 0.41, "unenhanced_sommerfeld_coefficient_mJ_per_K2_per_mol_of_atoms": 0.96, "density_g_per_cm3": 6.97, "volume_Å3_per_atom": 16.65, "magnetic_order": "none", "formation_energy_with_spin_orbit_eV_per_atom": -0.308, "band_gap_with_spin_orbit_eV": 0.0, "states_at_fermi_level_with_spin_orbit_per_eV_per_atom": 0.41, "dimensions_of_bonding": 3, "is_polar": true, "nearest_neighbours_Å": {"Co–S": 2.2, "Co–Sn": 2.52}, "neighbours": {"Co": "3 S (2 at 2.20 and 1 at 2.27 Å) and 3 Sn (1 at 2.52 and 2 at 2.62 Å)", "Sn": "3 Co (1 at 2.52 and 2 at 2.62 Å), 1 S at 2.61 Å and 2 Sn at 3.26 Å [4 more S at 3.30 to 3.37 Å]", "S": "3 Co (2 at 2.20 and 1 at 2.27 Å) and 1 Sn at 2.61 Å [SCo₃Sn tetrahedron, angles 95 to 122°]"}, "shortest_distances_of_other_pairs_Å": {"Co–Co": 3.26}, "lowest_mixture_of_other_formulas": [{"formula": "Co2Sn3S3", "space_group": "R-3", "share_of_atoms": 0.889, "formation_energy_eV_per_atom": -0.401, "structure_is_from": "Alexandria"}, {"formula": "Co", "share_of_atoms": 0.111}], "energy_above_that_mixture_meV_per_atom": 48}, "notes_on_the_results": {"notes": ["Through its 3 S, Co shares corners with 6 Co (Co–S–Co 95 to 122°). That count leaves out Sn.", "The formation energy is relative to ferromagnetic fcc Co (lower in r²SCAN than its usual form), grey Sn and orthorhombic S₈.", "Another structure of this formula, one built by analogy with a form of CoGeS, in space group P2_1/c, lies 44 meV per atom below the crystal. That structure has a formation energy of −0.353 eV per atom and 16.5 Å³ per atom, and is listed with 12 atoms in its primitive cell. On its own mesh of k-points, that structure's gap is 0.3 eV in r²SCAN (a full calculation, which looks between those k-points, may find it up to 1 eV narrower, or closed).", "The relaxed crystal is itself among the listed phases, one from Alexandria.", "This is the lowest state found from 12 collinear starts. With the two compared states relaxed and with the full k-points, the best magnetic state is antiferromagnetic, with moments of up to 1.2 μB, and lies 20 meV per Co higher."]}, "run_times": {"relaxation_and_ground_state": ["The learned potential PET-OMat, first guess at the structure, which DFT may not use (6 atoms): 9 s on 4 vCPUs (Intel Xeon).", "r²SCAN single point, 17 runs: from 10 s (6 atoms, 320 k-points, light settings) to 28 s (12 atoms, 162 k-points, spin-polarised, light settings) on 4 vCPUs (AMD EPYC), summing to 5.3 min.", "r²SCAN single point, 4 runs (spin-polarised): from 11 s (12 atoms, 160 k-points, light settings) to 31 s (6 atoms, 840 k-points) on 16 vCPUs (AMD EPYC), summing to 68 s.", "r²SCAN relaxation (6 atoms, 400 k-points, 7 steps): 28 s on 4 vCPUs (AMD EPYC).", "r²SCAN relaxation, 3 runs (6 atoms, 320 k-points, spin-polarised): from 20 s (10 steps) to 35 s (8 steps) on 16 vCPUs, summing to 76 s.", "r²SCAN single point with band energies (6 atoms, 450 k-points, bands at 360 k-points): 12 s on 16 vCPUs (AMD EPYC).", "r²SCAN single point with density of states (6 atoms, 250 k-points, 2,000-point k-mesh for the density of states): 18 s on 4 vCPUs (AMD EPYC).", "r²SCAN+SOC single point with density of states (6 atoms, 250 k-points, 2,000-point k-mesh for the density of states): 22 s on 16 vCPUs (AMD EPYC).", "Together these used 72 vCPU-minutes."]}}